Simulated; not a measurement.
{"material": "amorphous SiO₂/largely crystalline HfO₂ with an oxide layer of 75% Zr and 25% B", "family": "dipole layers between amorphous silica and largely crystalline hafnia", "design": {"dopant": "B", "codopant": "Zr", "share": 75}, "added_cations_1e14_per_cm2": {"B": 1.81, "Zr": 5.44}, "method": "Learned potentials made this structure. NEP89 quenched the two films, and PET-MAD relaxed them, and then, with every mass set to 25 u, melted the middle of the stack at 5000 K, held it at 3200 K for 4.5 ps, cooled it to 1400 K in 9 ps and then to 100 K, and relaxed it. r²SCAN at 500 eV (PAW, Γ point, dipole correction) then relaxed it for up to 12 steps, towards 0.12 eV/Å. Atoms tagged 0 stayed where the potentials put them, and those tagged 2 moved as one body. The undoped stacks' and crystalline oxides' values were calculated beforehand in the DFT code, with the same PAW files. A threshold shift is the vacuum step of a blank, which is the same stack with a layer of HfO₂, less this stack's.", "check_against_measurements": "This method missed its check: for six elements, differences between mean shifts were 0.32 V off, where 0.25 was allowed and predicting no change gives 0.44. That supports a large change's direction, and not its size. The other quantities are unchecked. No measured shift was compared for B. No measured shift was compared for Zr.", "limits": "There is no silicon channel, gate metal or fixed charge, and the layer was put at the interface by hand. The potentials have no explicit long-range electrostatics. PET-MAD's energies favour large dipoles more than r²SCAN's do, so it probably exaggerates differences between layers. The slab's free faces can set its gap. The melt's height is fixed by an assumed volume for each oxide, which the added thickness mostly repeats.", "note": "This is one small glass. Its step scatters from glass to glass by 0.6 to 1.2 V, depending on the layer, so only the mean of many is a prediction. A state's shares are as the DFT code divides it among the atoms, and another division would give other shares.", "zero_of_the_shifts": "The blank only adds HfO₂ to HfO₂, which should shift nothing, yet its vacuum step lies 0.26 ± 0.05 V from that of the stack with no layer, for an unknown cause. So the zero of these shifts is unsure by about that much, and those from the blank were mostly more negative than the measured ones. This layer's mean shift is negative from the blank and positive from the stack with no layer, so the calculation doesn't show which way it moves a threshold.", "threshold_shift_of_all_cells_V": {"mean": -0.106, "standard_error": 0.074, "cells": 128, "mean_from_the_stack_with_no_layer": 0.158}, "r2SCAN": {"vacuum_step_hafnia_less_silica_eV": -2.091, "slab_gap_eV": 4.285, "highest_filled_state_shares": {"Si": 0.0, "O": 0.94, "Hf": 0.05, "Zr": 0.01, "B": 0.0}, "lowest_empty_state_shares": {"Si": 0.0, "O": 0.39, "Hf": 0.45, "Zr": 0.15, "B": 0.0}, "threshold_shift_V": 0.159, "largest_force_left_eV_per_angstrom": 0.079, "dopants": {"B": {"effective_coordination_number": 2.49, "oxygen_bond_angstrom": 1.32, "share_of_its_oxygens_on_Si": 0.0, "share_of_its_oxygens_on_Hf": 0.8}, "Zr": {"effective_coordination_number": 5.51, "oxygen_bond_angstrom": 2.099, "share_of_its_oxygens_on_Si": 0.25, "share_of_its_oxygens_on_Hf": 0.68}}, "Si_O_Si_bridges": 44, "oxygens_on_one_Si": 8, "O_O_bonds": 0}, "structure_from_the_learned_potentials": {"cell_angstrom": [10.5, 10.5, 29.0], "elements": "Si O O O O Si Si O O O Si O Si O O Si Si O Si Si O O O O O O O Si O O Si O O O O O O O Si O Si Si O O Si O Si O O O O Si O O O O Si O O O Si O O Si O O Si O O Si Si Si O Hf Hf O O O O O O O O Hf O Hf O O O O O Hf O Hf O Hf O O O O O Hf Hf O O Hf Hf O O O O O Hf Hf O O O O Hf Hf O O O O Hf Hf O O O O Hf Hf O O Hf Hf O Hf Hf O O O Hf O Zr O O O Zr O B Zr Zr Zr O O O O Zr B O O O O O O O", "tags": "00000101101101110010101010110010110000110110010101101101111000011010010022122212111111222121212112212111221211122211112212211211122222211221221111111111111111111111111", "positions_angstrom": [[2.89, 8.423, 5.865], [7.888, 6.806, 6.214], [8.286, 2.009, 7.192], [9.665, 8.575, 5.717], [4.387, 8.602, 5.29], [8.968, 2.73, 11.58], [6.776, 9.222, 8.747], [4.164, 3.624, 9.73], [0.511, 5.255, 13.148], [8.072, 8.752, 7.883], [10.258, 9.607, 12.022], [0.13, 5.624, 10.523], [1.938, 3.24, 6.932], [7.018, 0.131, 9.504], [9.523, 7.159, 14.448], [9.092, 5.387, 10.025], [1.843, 8.073, 8.406], [3.144, 2.26, 6.453], [7.637, 7.846, 11.338], [1.388, 6.0, 6.407], [5.774, 2.033, 10.686], [4.971, 0.527, 5.7], [0.95, 8.539, 12.348], [1.742, 9.541, 5.508], [8.554, 3.935, 10.566], [8.966, 5.626, 8.402], [8.214, 6.435, 10.843], [10.298, 5.706, 14.523], [0.643, 9.047, 7.865], [0.4, 2.81, 6.628], [0.608, 1.261, 10.111], [2.182, 4.626, 6.169], [3.638, 8.84, 12.057], [9.071, 3.038, 13.155], [7.006, 9.18, 5.455], [5.868, 2.868, 6.144], [1.496, 6.551, 7.939], [10.315, 5.756, 6.11], [2.296, 8.09, 11.559], [6.637, 8.239, 10.064], [8.16, 8.385, 6.289], [6.701, 0.744, 10.967], [8.077, 1.376, 11.497], [10.125, 0.452, 6.238], [8.85, 5.644, 6.778], [2.204, 1.632, 10.125], [0.329, 9.528, 6.327], [2.159, 8.262, 9.951], [4.987, 1.571, 8.204], [10.463, 2.348, 11.105], [2.382, 6.492, 11.827], [9.874, 1.693, 7.209], [0.363, 10.307, 10.696], [5.978, 10.222, 12.013], [2.157, 7.042, 5.43], [7.027, 7.641, 12.836], [4.647, 9.786, 12.91], [2.05, 4.044, 11.199], [8.862, 8.911, 11.556], [5.635, 9.435, 7.62], [4.702, 1.822, 6.611], [6.578, 3.609, 8.506], [3.113, 8.473, 7.482], [1.237, 5.348, 11.679], [10.104, 0.14, 13.252], [1.97, 3.516, 8.517], [2.619, 3.212, 9.95], [10.328, 1.296, 8.694], [8.047, 4.34, 6.314], [5.423, 2.729, 9.276], [7.188, 3.207, 7.036], [5.518, 9.542, 6.007], [3.496, 2.065, 21.882], [10.496, 0.595, 23.276], [0.39, 5.564, 19.868], [6.992, 2.065, 21.887], [5.241, 4.552, 23.652], [5.247, 6.994, 23.703], [6.881, 9.612, 18.011], [5.248, 9.802, 23.648], [8.834, 3.108, 20.065], [3.743, 5.964, 15.03], [8.431, 5.856, 19.404], [2.98, 10.285, 19.471], [3.428, 2.569, 16.001], [7.285, 3.859, 15.505], [10.493, 4.593, 21.695], [10.49, 7.316, 21.89], [0.001, 9.844, 21.691], [6.9, 1.648, 18.36], [1.748, 9.799, 23.646], [7.045, 7.528, 18.825], [3.493, 4.594, 21.697], [3.386, 4.391, 19.54], [10.494, 2.068, 21.889], [7.19, 4.194, 19.276], [1.818, 8.714, 20.073], [3.494, 7.314, 21.893], [8.742, 4.552, 23.651], [9.03, 4.85, 15.146], [6.998, 7.312, 21.884], [0.088, 2.203, 19.376], [5.322, 9.541, 16.262], [3.099, 2.709, 18.433], [1.748, 1.741, 23.699], [3.497, 0.595, 23.274], [4.968, 5.776, 16.795], [8.74, 6.997, 23.71], [2.207, 6.005, 19.914], [1.156, 9.92, 17.795], [10.496, 7.184, 18.612], [3.5, 9.839, 21.692], [6.994, 5.846, 23.279], [8.742, 3.182, 22.178], [8.104, 7.255, 17.056], [8.306, 2.034, 15.704], [8.103, 4.231, 17.464], [1.443, 0.864, 19.971], [6.993, 0.597, 23.278], [8.744, 8.432, 22.175], [0.776, 1.8, 17.478], [1.742, 4.549, 23.651], [8.748, 9.805, 23.643], [5.352, 7.717, 17.083], [8.116, 0.47, 16.97], [1.743, 8.43, 22.175], [7.396, 9.478, 15.588], [1.535, 3.529, 20.162], [10.074, 0.228, 16.175], [5.242, 1.746, 23.705], [5.243, 3.185, 22.177], [5.247, 8.43, 22.176], [1.738, 6.991, 23.705], [6.995, 9.842, 21.694], [10.489, 5.845, 23.281], [6.563, 0.022, 19.779], [5.899, 5.814, 18.727], [1.745, 3.183, 22.175], [3.491, 5.844, 23.282], [4.791, 0.812, 19.745], [8.742, 1.745, 23.704], [6.995, 4.59, 21.696], [10.473, 9.131, 19.34], [3.233, 5.081, 17.575], [9.438, 5.77, 17.245], [5.274, 3.539, 19.934], [4.97, 9.076, 14.351], [3.573, 3.967, 13.526], [7.582, 7.567, 14.78], [9.349, 0.445, 18.768], [3.649, 5.034, 14.189], [4.823, 1.95, 17.703], [1.802, 3.574, 16.688], [9.926, 1.736, 14.437], [5.671, 3.78, 16.869], [0.255, 4.309, 18.246], [5.613, 1.081, 15.935], [0.718, 5.572, 15.89], [4.534, 2.224, 14.364], [0.541, 0.444, 17.134], [5.622, 8.649, 19.992], [6.52, 5.851, 15.334], [3.948, 0.702, 13.28], [0.905, 2.837, 15.056], [6.213, 3.118, 14.035], [8.565, 8.588, 20.001], [3.942, 10.394, 17.574]]}, "structure_after_r2SCAN": {"cell_angstrom": [10.5, 10.5, 29.0], "elements": "Si O O O O Si Si O O O Si O Si O O Si Si O Si Si O O O O O O O Si O O Si O O O O O O O Si O Si Si O O Si O Si O O O O Si O O O O Si O O O Si O O Si O O Si O O Si Si Si O Hf Hf O O O O O O O O Hf O Hf O O O O O Hf O Hf O Hf O O O O O Hf Hf O O Hf Hf O O O O O Hf Hf O O O O Hf Hf O O O O Hf Hf O O O O Hf Hf O O Hf Hf O Hf Hf O O O Hf O Zr O O O Zr O B Zr Zr Zr O O O O Zr B O O O O O O O", "tags": "00000101101101110010101010110010110000110110010101101101111000011010010022122212111111222121212112212111221211122211112212211211122222211221221111111111111111111111111", "positions_angstrom": [[2.89, 8.423, 5.865], [7.888, 6.806, 6.214], [8.286, 2.009, 7.192], [9.665, 8.575, 5.717], [4.387, 8.602, 5.29], [9.016, 2.702, 11.512], [6.776, 9.222, 8.747], [4.172, 3.623, 9.728], [0.556, 5.274, 12.998], [8.072, 8.752, 7.883], [10.333, 9.5, 11.913], [0.174, 5.693, 10.437], [1.938, 3.24, 6.932], [7.028, 0.134, 9.475], [9.706, 7.297, 14.322], [9.137, 5.372, 9.989], [1.843, 8.073, 8.406], [3.144, 2.26, 6.453], [7.684, 7.793, 11.261], [1.388, 6.0, 6.407], [5.804, 2.052, 10.675], [4.971, 0.527, 5.7], [1.026, 8.454, 12.309], [1.742, 9.541, 5.508], [8.696, 3.865, 10.437], [8.966, 5.626, 8.402], [8.183, 6.322, 10.842], [10.402, 5.811, 14.348], [0.643, 9.047, 7.865], [0.4, 2.81, 6.628], [0.651, 1.2, 10.084], [2.182, 4.626, 6.169], [3.712, 8.803, 11.918], [9.04, 3.088, 13.073], [7.006, 9.18, 5.455], [5.868, 2.868, 6.144], [1.496, 6.551, 7.939], [10.315, 5.756, 6.11], [2.368, 8.033, 11.506], [6.657, 8.212, 10.034], [8.16, 8.385, 6.289], [6.73, 0.759, 10.926], [8.118, 1.359, 11.439], [10.125, 0.452, 6.238], [8.85, 5.644, 6.778], [2.243, 1.588, 10.074], [0.329, 9.528, 6.327], [2.181, 8.239, 9.928], [4.987, 1.571, 8.204], [10.522, 2.217, 11.172], [2.494, 6.43, 11.728], [9.874, 1.693, 7.209], [0.46, 10.217, 10.61], [6.018, 10.234, 11.962], [2.157, 7.042, 5.43], [7.089, 7.675, 12.759], [4.642, 9.812, 12.768], [2.01, 3.987, 11.138], [8.968, 8.795, 11.393], [5.635, 9.435, 7.62], [4.702, 1.822, 6.611], [6.578, 3.609, 8.506], [3.113, 8.473, 7.482], [1.291, 5.35, 11.555], [10.117, 0.049, 13.112], [1.97, 3.516, 8.517], [2.639, 3.17, 9.918], [10.328, 1.296, 8.694], [8.047, 4.34, 6.314], [5.429, 2.732, 9.267], [7.188, 3.207, 7.036], [5.518, 9.542, 6.007], [3.537, 2.063, 21.57], [10.536, 0.592, 22.963], [0.441, 5.57, 19.586], [7.032, 2.062, 21.574], [5.281, 4.55, 23.339], [5.287, 6.991, 23.39], [6.916, 9.652, 17.75], [5.288, 9.799, 23.336], [8.884, 3.114, 19.762], [3.858, 6.028, 14.704], [8.49, 5.827, 19.085], [3.027, 10.293, 19.189], [3.516, 2.642, 15.724], [7.388, 3.893, 15.178], [10.533, 4.59, 21.382], [10.531, 7.314, 21.577], [0.041, 9.841, 21.378], [6.96, 1.706, 18.121], [1.789, 9.796, 23.333], [7.068, 7.534, 18.561], [3.534, 4.591, 21.384], [3.438, 4.428, 19.227], [10.534, 2.065, 21.576], [7.228, 4.15, 18.919], [1.851, 8.72, 19.774], [3.534, 7.311, 21.58], [8.782, 4.55, 23.338], [9.076, 5.011, 14.91], [7.039, 7.31, 21.571], [0.143, 2.22, 19.082], [5.356, 9.568, 16.06], [3.126, 2.762, 18.124], [1.788, 1.738, 23.386], [3.537, 0.592, 22.961], [5.044, 5.791, 16.498], [8.78, 6.994, 23.397], [2.25, 6.028, 19.624], [1.198, 9.934, 17.516], [10.554, 7.186, 18.329], [3.54, 9.836, 21.379], [7.035, 5.844, 22.966], [8.783, 3.18, 21.865], [8.165, 7.288, 16.824], [8.386, 2.07, 15.466], [8.184, 4.224, 17.144], [1.518, 0.895, 19.687], [7.033, 0.594, 22.965], [8.784, 8.43, 21.862], [0.822, 1.81, 17.191], [1.782, 4.546, 23.338], [8.788, 9.803, 23.33], [5.448, 7.723, 16.848], [8.146, 0.506, 16.693], [1.784, 8.427, 21.862], [7.446, 9.51, 15.344], [1.586, 3.547, 19.863], [10.11, 0.231, 15.913], [5.282, 1.743, 23.392], [5.283, 3.182, 21.864], [5.287, 8.428, 21.863], [1.778, 6.989, 23.392], [7.035, 9.84, 21.381], [10.53, 5.842, 22.968], [6.606, 0.065, 19.497], [5.956, 5.804, 18.446], [1.785, 3.18, 21.862], [3.531, 5.842, 22.969], [4.831, 0.835, 19.461], [8.782, 1.743, 23.392], [7.036, 4.588, 21.383], [10.519, 9.122, 19.035], [3.297, 5.117, 17.267], [9.488, 5.778, 17.012], [5.304, 3.517, 19.602], [4.919, 9.117, 14.206], [3.684, 4.003, 13.246], [7.725, 7.589, 14.654], [9.396, 0.456, 18.484], [3.77, 5.092, 13.868], [4.871, 2.003, 17.441], [1.858, 3.608, 16.405], [10.016, 1.706, 14.213], [5.767, 3.799, 16.608], [0.305, 4.308, 17.966], [5.691, 1.097, 15.706], [0.82, 5.557, 15.686], [4.585, 2.239, 14.1], [0.58, 0.459, 16.865], [5.648, 8.663, 19.703], [6.591, 5.862, 15.092], [3.892, 0.718, 13.057], [0.994, 2.828, 14.774], [6.26, 3.122, 13.775], [8.605, 8.588, 19.704], [3.969, 10.435, 17.305]]}, "run_times": ["melt and quench of 2 cells with the learned potential PET-MAD, 64 runs (167 atoms): 2,121 to 6,222 s each on 4 vCPUs (AMD EPYC, Intel Xeon).", "r²SCAN relaxation, 128 runs (167 atoms): 126 to 1,137 s each on 16 vCPUs (AMD EPYC, Intel Xeon).", "HSE06 single point, 4 runs (167 atoms): 639 to 1,405 s each on 16 vCPUs (AMD EPYC, Intel Xeon)."]}